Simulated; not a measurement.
{"formula": "La7Nb3W4O30", "space_group": "P-1", "property": "refractive index and optical absorption", "method": {"name": "r²SCAN by independent particles, moved to HSE06's gap, without excitons, local fields, phonons or spin–orbit coupling", "program": "dft", "known_error": "In our tests on 54 crystals with direct gaps over 1.2 eV, it missed the refractive index measured below the gap by 3% on average, while Abbe numbers were about a quarter too high, and absorption near the edge was often only half the measured."}, "notes": ["If p, d or f levels of W form a band edge, spin–orbit coupling mixes them, which can brighten a weak or forbidden transition, though not one that parity forbids, and can shrink the spread between polarisations. r²SCAN misplaces the f levels of La, so the transitions from or to them are unreliable.", "The onsets share the error of HSE06's gap. In our tests on 35 oxides of early transition metals to which it gave over 4 eV, HSE06's gap was always wider than the measured one, mostly an edge of absorption, by 1.0 eV on average.", "The remaining notes are on the crystal's structure and ground state.", "In a wide-gap oxide of Ti, V, Nb, Ta, Mo or W, the gap in r²SCAN is typically 0 to 15% below the measured edge of absorption, by our tests."], "caution": "Some of these results are doubtful; see the notes after them.", "structure": {"cell": {"a": 6.874, "b": 10.116, "c": 10.171, "alpha": 115.14, "beta": 103.41, "gamma": 102.55}, "sites": [["La", "1a", 0, 0, 0], ["La", "2i", 0.1194, 0.7579, 0.5726], ["La", "2i", 0.3576, 0.8048, 0.2343], ["La", "2i", 0.4497, 0.575, 0.8089], ["Nb", "1d", 0.5, 0, 0], ["Nb", "2i", 0.0243, 0.3884, 0.1735], ["W", "2i", 0.1475, 0.1708, 0.7878], ["W", "2i", 0.3578, 0.211, 0.3798], ["O", "2i", 0.0135, 0.2228, 0.9389], ["O", "2i", 0.0387, 0.5138, 0.6501], ["O", "2i", 0.0506, 0.802, 0.3397], ["O", "2i", 0.0693, 0.0567, 0.2825], ["O", "2i", 0.2153, 0.2765, 0.2245], ["O", "2i", 0.22, 0.6142, 0.958], ["O", "2i", 0.2231, 0.8257, 0.857], ["O", "2i", 0.2566, 0.0444, 0.6597], ["O", "2i", 0.265, 0.5454, 0.2101], ["O", "2i", 0.2889, 0.3352, 0.5363], ["O", "2i", 0.356, 0.1404, 0.9625], ["O", "2i", 0.3696, 0.3472, 0.8633], ["O", "2i", 0.3885, 0.0354, 0.1733], ["O", "2i", 0.4012, 0.657, 0.6087], ["O", "2i", 0.4958, 0.8706, 0.5239]], "relaxed_in": "r²SCAN", "starting_structure": "a calculated one from the Materials Project"}, "values": {"refractive_index_at_long_wavelengths": 2.17, "electronic_permittivity": 4.7, "refractive_index_at_589_nm": 2.22, "refractive_index_at_589_nm_by_polarisation": {"at 18° from b": 2.17, "at 45° from c": 2.18, "along a": 2.32}, "birefringence_at_long_wavelengths": 0.136, "birefringence_at_589_nm": 0.149, "abbe_number": 30, "onset_of_direct_absorption_at_1_per_μm_eV": 4.92, "onset_above_band_gap_eV": 0.06, "onset_of_direct_absorption_at_10_per_μm_eV": 5.21, "direct_absorption_at_589_nm_per_μm": 0, "efficiency_of_an_ideal_solar_cell_0.5_μm_thick_by_direct_absorption_percent": 0.0}, "ground_state": {"method": "r²SCAN", "program": "dft", "energy_above_hull_meV_per_atom": 2, "magnetic_order": "none"}, "notes_on_the_results": {"notes": ["Every transition is moved up by 1.06 eV, which makes the least direct gap 4.87 eV, as in HSE06. That is also its band gap, to within 0.02 eV.", "The transition across r²SCAN's least direct gap, at Γ, is weak: its Kane energy 2|p|²/m is 0.01 eV, as a mean over polarisations. The first transition at that point whose mean Kane energy is 1 eV or more lies 0.87 eV higher.", "Some polarisation reaches 1 per μm at 4.89 eV, and at 5.00 eV all of them do, a spread of 0.11 eV. The first polarisation lies nearly perpendicular to the ac plane and the last at 21° from c, 66° apart.", "Up to 12 eV, the mean ε₂, smoothed by 0.1 eV, has peaks of 7.5 at 6.6 eV and 5.6 at 10.4 eV.", "Spin–orbit coupling, which is left out, narrows the least direct gap by 0.06 eV, and may move the onsets by as much."]}, "run_times": {"this_property": ["HSE06 single point with band energies (44 atoms, 12 k-points, bands at 8 k-points): 2.5 min on 16 vCPUs (Intel Xeon).", "r²SCAN single point with independent-particle optics (44 atoms, 36 k-points, 422 bands, k·p interpolation between the k-points): 3.8 min on 16 vCPUs (Intel Xeon).", "r²SCAN single point with independent-particle optics (44 atoms, 36 k-points, 1 k-point for the optics, 193 empty bands): 82 s on 16 vCPUs (Intel Xeon).", "Together these used 2.0 vCPU-hours."]}}